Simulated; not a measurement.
{"formula": "Mg3Cd", "space_group": "P6_3/mmc", "property": "sound speeds, the Debye temperature, and rough estimates of the thermal conductivity", "method": {"name": "Christoffel's equation for sound, starting from the crystal as relaxed in vdW-DF-cx", "program": "VASP 6.6.1", "run_in": "vdW-DF-cx", "by_quantity": ["Debye temperature, longitudinal speed of sound, transverse speed of sound: vdW-DF-cx, from the elastic constants"], "in_general": "The elastic constants, from strained cells in the ground state's own method, give the speeds and the Debye temperature. Cahill's model gives the conductivity of a glass, and Slack's formula a rough one for the crystal, with no scattering calculated and the anharmonicity guessed from Poisson's ratio. In our test on 51 measured crystals, with r²SCAN's elastic constants, Slack's was typically off by a factor of 2.6, either way. The ground state's own program gives the stresses. Our own scripts fit the elastic constants to them, and apply the published formulas."}, "values": {"longitudinal_sound_speed_of_a_polycrystal_in_km/s": 4.43, "shear_sound_speed_of_a_polycrystal_in_km/s": 2.44, "Debye_mean_of_the_sound_speeds_in_km/s": 2.72, "highest_sound_speed_in_any_direction_in_km/s": 4.44, "lowest_sound_speed_in_any_direction_in_km/s": 2.33, "acoustic_impedance_of_a_polycrystal_in_MRayl": 15.8, "Debye_temperature_from_the_elastic_constants_in_K": 291, "least_lattice_thermal_conductivity_at_300_K_by_Cahill's_model_in_W/(m_K)": 0.63, "lattice_thermal_conductivity_at_300_K_by_Slack's_formula_in_W/(m_K)": null}, "structure": {"cell": {"a": 6.264, "c": 5.063}, "sites": [["Mg", "6h", 0.8318, 0.6636, 0.25], ["Cd", "2c", "1/3", "2/3", 0.25]], "relaxed_in": "vdW-DF-cx", "starting_structure": "a calculated one from the Materials Project"}, "notes_on_the_results": {"notes": ["Sound, from the elastic constants by VASP's vdW-DF-cx: in a polycrystal 4.43 km/s lengthwise and 2.44 in shear, from a bulk modulus of 41.7 GPa, a shear modulus of 21.4 GPa and a density of 3.58 g/cm³. Its acoustic impedance is 15.8 MRayl.", "The three waves' speeds in km/s are 4.44, 2.50 and 2.33 along a; 4.44, 2.50 and 2.50 along c. Over all directions they range from 2.33 to 4.44.", "Debye temperature: 291 K, from a mean speed of 2.72 km/s, which is over the single crystal's directions and weights the slowest waves most.", "Cahill's model gives 0.63 W/(m K) at 300 K for the conductivity that its lattice would have as a glass, which is roughly the least that it could have.", "In vdW-DF-cx it is a metal, whose electrons carry and scatter heat, so Slack's estimate is left out."]}, "run_times": {"this_calculation": ["The learned potential PET-OMat, finite-difference Hessian to precondition DFT's relaxation, 4 runs (8 atoms): 8 to 9 s each on 4 vCPUs (AMD EPYC), summing to 34 s.", "VASP, vdW-DF-cx relaxation in a fixed cell for the elastic constants, 4 runs (8 atoms, 1,694 k-points): from 4.6 min (2 steps) to 22 min (3 steps) on 16 vCPUs, summing to 52 min.", "Together these used 14 vCPU-hours."]}}